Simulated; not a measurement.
{"formula": "Cs2NaCuF6", "space_group": "Fm-3m", "property": "band gap", "method": {"name": "HSE06, without phonons or spin–orbit coupling", "program": "dft", "known_error": "In our tests on 44 magnetic insulators of 3d metals, HSE06 missed the measured gap, mostly an edge of absorption, by 0.7 eV on average, and was usually too wide."}, "notes": ["Whether the gap is direct is judged in the zone of the magnetic cell, which is twice as large as the crystal's primitive cell and folds its bands.", "Excitations within a partly filled d shell can absorb light far below this gap.", "The remaining notes are on the crystal's structure and ground state.", "r²SCAN can choose the wrong magnetic order, or give one to a crystal that really has none."], "values": {"band_gap_eV": 4.06, "gap_type": "indirect", "least_direct_gap_eV": 4.12}, "structure": {"cell": {"a": 8.654}, "sites": [["Cs", "8c", 0.25, 0.25, 0.25], ["Na", "4a", 0, 0, 0], ["Cu", "4b", 0.5, 0.5, 0.5], ["F", "24e", 0.2786, 0, 0]], "relaxed_in": "r²SCAN", "starting_structure": "a calculated one from the Alexandria database"}, "ground_state": {"method": "r²SCAN", "program": "dft", "energy_above_hull_meV_per_atom": 0, "band_gap_eV": 2.1, "magnetic_order": "antiferromagnetic"}, "run_times": {"this_property": ["HSE06 single point (20 atoms, 32 k-points, spin-polarised): 16 s on 16 vCPUs (AMD EPYC)."]}}